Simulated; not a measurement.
{"formula": "La2Rh4PdSb3", "space_group": "P-4m2", "property": "Bader charges", "method": {"name": "r²SCAN, with Bader's analysis of the density", "program": "our DFT code", "known_error": "In our tests on over 100 crystals, our DFT code's and VASP's mean charges of an element differed by 0.01 e in the median, and by about 0.3 e at most, in perchlorates, where our DFT code's match a calculation with all the electrons."}, "notes": ["Sites are numbered by element in the order of the structure's list, and are given only where an element's atoms differ by 0.05 e or more.", "A Bader charge is not an oxidation state: in a salt it's usually smaller, and in an alloy it also counts how the atoms share the space.", "Our own script averages the atoms' charges, and gives any maximum of the density on a bond between two like atoms of a non-metal or metalloid to those atoms.", "Electrons between the atoms, as in an electride, count as an atom's unless the density has a maximum there.", "The values leave out spin–orbit coupling."], "values": {"mean_charges_e": {"La": 1.6, "Rh": -0.72, "Pd": -0.43, "Sb": 0.04}, "charges_of_unlike_sites_e": {"Rh1": -0.58, "Rh2": -0.59, "Rh3": -0.86, "Sb1": -0.03, "Sb2": 0.07}, "mean_basin_volumes_Å3": {"La": 21.7, "Rh": 20.5, "Pd": 18.8, "Sb": 21.8}}, "structure": {"cell": {"a": 4.325, "c": 11.203}, "sites": [["La", "2g", 0, 0.5, 0.2674], ["Rh", "1a", 0, 0, 0], ["Rh", "1b", 0.5, 0.5, 0], ["Rh", "2g", 0, 0.5, 0.642], ["Pd", "1c", 0.5, 0.5, 0.5], ["Sb", "1d", 0, 0, 0.5], ["Sb", "2g", 0, 0.5, 0.8687]], "relaxed_in": "r²SCAN", "starting_structure": "a calculated one from the Alexandria database"}, "ground_state": {"method": "r²SCAN", "program": "our DFT code", "energy_above_hull_meV_per_atom": 19, "magnetic_order": "none"}, "run_times": {"this_property": ["Our DFT code, r²SCAN single point with Bader charges (10 atoms, 384 k-points): 45 s on 4 vCPUs (AMD EPYC)."]}}